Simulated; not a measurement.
{"formula": "La3IrAg", "space_group": "Pnma", "property": "electric field gradients and quadrupole couplings", "method": {"name": "r²SCAN", "program": "dft", "known_error": "These runs use's own PAW data, which differ from the ground state's."}, "notes": ["The gradients are for atoms at rest. Vzz is the tensor's principal value of largest size. A coupling is the size of eQVzz/h, for the isotope's tabulated quadrupole moment Q (Stone, IAEA, INDC(NDS)-0833, 2021). A site's number counts its element's sites in the structure's order.", "Spin–orbit coupling is left out, which can move the gradients at and beside Ir. In our tests it moved some heavy elements' by next to nothing, and Bi's in Bi₂Se₃ by over half.", "At La1, La2, La3 and Ag, a coarser mesh of k-points may change the gradient by up to a quarter, or by 0.04 × 10²¹ V/m² where it is small."], "values": {"sites": {"La1": {"Vzz_1e21_V_per_m2": 4.5, "asymmetry": 0.68, "isotope": "139La", "quadrupole_coupling_size_MHz": 22.4, "highest_NQR_line_MHz": 4.57}, "La2": {"Vzz_1e21_V_per_m2": 9.12, "asymmetry": 0.67, "isotope": "139La", "quadrupole_coupling_size_MHz": 45.4, "highest_NQR_line_MHz": 9.27}, "La3": {"Vzz_1e21_V_per_m2": 10.8, "asymmetry": 0.1, "isotope": "139La", "quadrupole_coupling_size_MHz": 54.0, "highest_NQR_line_MHz": 11.6}, "Ir": {"Vzz_1e21_V_per_m2": 38.5, "asymmetry": 0.15, "Vzz_axis": "towards a neighbouring La", "isotope": "191Ir", "quadrupole_coupling_size_MHz": 760, "highest_NQR_line_MHz": 381}, "Ag": {"Vzz_1e21_V_per_m2": 4.56, "asymmetry": 0.21}}}, "structure": {"cell": {"a": 8.447, "b": 4.773, "c": 14.734}, "sites": [["La", "4c", 0.0051, 0.25, 0.1085], ["La", "4c", 0.1454, 0.25, 0.5199], ["La", "4c", 0.3332, 0.25, 0.7901], ["Ir", "4c", 0.1924, 0.25, 0.9498], ["Ag", "4c", 0.3877, 0.25, 0.1732]], "relaxed_in": "r²SCAN", "starting_structure": "a calculated one from the Alexandria database"}, "ground_state": {"method": "r²SCAN", "program": "dft", "energy_above_hull_meV_per_atom": 5, "magnetic_order": "none"}, "notes_on_the_results": {"notes": ["Among the atoms of Ir, Vzz lies along 2 different directions.", "By Löwdin's projections in the DFT code, Ir's d orbitals hold 8.02 electrons, and dxy + dx²−y² − (dxz + dyz)/2 − dz² is +0.08, with z along the axis of Vzz. These counts move charge from anions to cations, so they compare only between sites with like neighbours, and to about 0.03 electron. A positive imbalance makes Vzz more positive, but uneven p orbitals, which aren't counted, often outweigh it.", "The gradient at Ir is less sure than the known error says."]}, "run_times": {"this_property": ["r²SCAN single point with electric field gradients (20 atoms, 352 k-points): 73 s on 16 vCPUs (Intel Xeon).", "r²SCAN single point with electric field gradients on a coarser k-mesh as a check (20 atoms, 162 k-points): 4.4 min on 4 vCPUs (Intel Xeon).", "r²SCAN single point (20 atoms, 162 k-points): 53 s on 16 vCPUs (Intel Xeon).", "Together these used 51 vCPU-minutes."]}}